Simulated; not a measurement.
{"formula": "Mn2Hg5", "space_group": "P4/mbm", "property": "orbital make-up of the electronic states", "method": {"name": "r²SCAN, with Löwdin's projections of the states", "program": "our DFT code", "known_error": "In our tests on 61 crystals, our DFT code and VASP agreed within 0.05 eV on a centre and 1 point on a share nine times in ten, but another choice of orbitals often changes a share by 10 to 60% of itself, and typically moves a centre by 0.1 eV, or by 0.3 for an early metal's d and 0.7 for a metal's p."}, "notes": ["Our DFT code projects the states on free atoms' orbitals, made orthogonal by Löwdin's method, and our own script averages over energy, so counts and shares are approximate.", "A shell's centre is the mean energy of the middle 80% of its filled states, over all its element's atoms, and its marks are the means around their 10% and 90% points. Its count includes its share of the bonds, so a formally empty shell has one too.", "Energies are from the Fermi level, and states are counted down to −12 eV, or −17 for Hg 5d. A shell may have gaps between its marks, so its centre is a mean and needn't be a level. Weight in a distant band can pull a mark far out, and the centre too.", "Densities of states are of both spins, and are converged to about 5%, except beside narrow peaks and in dips. Those at the Fermi level are averaged over about 0.1 eV, so beside a steep edge they take in its tail.", "These states are calculated without spin–orbit coupling, which would split Hg 5d.", "The remaining notes are on the crystal's structure and ground state.", "r²SCAN can give a metal moments that are too large, or that the real one lacks, and can choose the wrong order."], "caution": "Some of these results are doubtful; see the notes after them.", "structure": {"cell": {"a": 9.846, "c": 3.024}, "sites": [["Mn", "4g", 0.1798, 0.6798, 0], ["Hg", "2c", 0, 0.5, 0.5], ["Hg", "8j", 0.0638, 0.2038, 0.5]], "relaxed_in": "r²SCAN", "starting_structure": "a measured one from the Crystallography Open Database"}, "values": {"filled_shells": {"Mn 3d": {"electrons_per_atom": 5.6, "centre_eV": -3.77, "lower_mark_eV": -4.9, "upper_mark_eV": -1.9}, "Hg 5d": {"electrons_per_atom": 9.9, "centre_eV": -7.83, "lower_mark_eV": -8.7, "upper_mark_eV": -6.8}}, "states_at_the_fermi_level_per_eV_per_atom": 0.37, "mean_states_per_eV_per_atom_in_ranges_from_the_fermi_level": {"−1.5 to 0 eV": 0.34, "−0.3 to 0 eV": 0.36, "0 to 0.3 eV": 0.4, "0 to 1.5 eV": 0.74}, "shares_at_the_fermi_level_percent": {"Mn 3d": 32, "Hg 5d": 2, "the rest": 66}, "states_at_the_fermi_level_per_eV_per_atom_of_its_element": {"Mn 3d": 0.41, "Hg 5d": 0.01}}, "ground_state": {"method": "r²SCAN", "program": "our DFT code", "energy_above_hull_meV_per_atom": 26, "magnetic_order": "antiferromagnetic"}, "notes_on_the_results": {"notes": ["Within 1.5 eV of the Fermi level the density of states, per eV and atom and averaged over about 0.1 eV, is highest (1.22) at +1.35 eV. Within 1.5 eV of the Fermi level it is lowest (0.28) at −1.30 eV.", "The rest of the states lies in shells that aren't named, such as most elements' outer s, or in no orbital, as between the atoms. At the Fermi level it is so large that the named shells are a poor description. Most metals' empty p shells aren't projected on, so their neighbours' counts and shares take in part of that weight."]}, "run_times": {"this_property": ["Our DFT code, r²SCAN single point with density of states (28 atoms, 96 k-points, 539-point k-mesh for the density of states, spin-polarised): 14 min on 16 vCPUs (Intel Xeon)."]}}